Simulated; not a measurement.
{"formula": "SrPtO3", "space_group": "P6_3mc", "property": "spin–orbit splittings at the band edges", "method": {"name": "r²SCAN with spin–orbit coupling", "program": "dft", "known_error": "In our tests on 11 semiconductors with no atom heavier than tellurium, r²SCAN's split-off energies were typically 5% under the measured ones (in Carrier and Wei, arXiv:cond-mat/0403409), while its gaps are usually too narrow, and its spin splittings have had only one test against measurement (Sakano et al., arXiv:1205.3005)."}, "notes": ["The bands, and so the gap, were made self-consistent with spin–orbit coupling, with no atom moved.", "The remaining notes are on the crystal's structure and ground state.", "In our tests on compounds of Rh, Ir, Pd, Pt or Au with oxygen or a halogen, the gap in r²SCAN was typically 30 to 50% narrower than HSE06's, which may itself be too wide.", "With spin–orbit coupling a gap in r²SCAN is usually too narrow, so it needn't be nearer the real one than the gap without."], "values": {"r²SCAN_gap_without_the_coupling_eV": 2.33, "r²SCAN_gap_with_the_coupling_eV": 2.18, "valence_top_at": "M", "conduction_bottom_at": "H", "valence_spin_splitting_meV": 0, "valence_spin_splitting_coefficient_α_eV_Å": "under 0.05", "conduction_spin_splitting_meV": 0}, "structure": {"cell": {"a": 5.498, "c": 5.543}, "sites": [["Sr", "2b", "1/3", "2/3", 0], ["Pt", "2a", 0, 0, 0.0983], ["O", "6c", 0.1552, 0.8448, 0.346]], "relaxed_in": "r²SCAN", "starting_structure": "a calculated one from the Alexandria database"}, "ground_state": {"method": "r²SCAN", "program": "dft", "energy_above_hull_meV_per_atom": 67, "magnetic_order": "none"}, "notes_on_the_results": {"notes": ["Without the coupling, neither edge is a threefold level that lies clear of the other bands, so no split-off energy is given.", "Spins at the valence edge: the band's two branches lie within 1 meV of each other. Near M they have no splitting that is linear in k, or one with a coefficient under 0.05 eV Å. The fit gives about 0.006, which is too small to be resolved here.", "Spins at the conduction edge: the band's two branches lie within 1 meV of each other. The edge is a valley away from the k-points at which time reversal makes them meet, so it has no linear coefficient.", "The remaining notes are on the crystal's structure and ground state.", "The crystal lies 67 meV per atom above another structure of this formula, one built by analogy with a form of CaPtO₃, in space group Cmcm."]}, "run_times": {"this_property": ["r²SCAN+SOC single point with band energies (10 atoms, 100 k-points, with a search for the band edges over many further k-points): 16 s on 16 vCPUs (AMD EPYC)."]}}